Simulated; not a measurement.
{"series": "TaH2(Cp)* → TaH2* + (Cp)* (Cp is cyclopentadienyl, C5H5), on the clean faces of conductors", "what_changes": "the face", "about": "These values are gathered from the members' own records, and the series may have further members that aren't given here. A pair of members is compared in the methods that have both. The methods disagree on it if two put it in opposite orders, each by more than any stated margin, and it's otherwise too close to tell if one is within that margin. Signs are counted likewise. A percentage is null where the mean size is within the margin. Agreement between methods doesn't show that they're right.", "quantities": [{"quantity": "the reaction's energy, in eV", "methods_and_checks": ["Plane-wave PAW DFT. rev-vdW-DF2 made the structures and vibrations, from starts that learned potentials proposed, and r²SCAN+rVV10, optB88-vdW and RPBE are single points on those structures. optB88-vdW is close kin to rev-vdW-DF2, so their agreement shows little, and RPBE has no dispersion, so it binds large fragments too weakly. A star marks what is adsorbed. Each fragment is alone in its cell on a clean face, where a film that grows is crowded and rough. Energies are electronic, with no zero-point energy unless they say so. Against 9 binding energies of H, O and small molecules on Ru, Rh and Ir, derived from measurements, the mean absolute error was 0.33 eV (29% of the mean size) in rev-vdW-DF2, 0.49 (43%) in r²SCAN+rVV10, 0.33 (29%) in optB88-vdW and 0.29 (25%) in RPBE. In rev-vdW-DF2, all of them were too strong. RPBE's error is mostly that of NH₃ and two alkanes, which it binds too weakly or not at all. In rev-vdW-DF2, 7 differences between them of over 0.2 eV (0.61 on average) were 25% off, and 100% had the right sign. So rev-vdW-DF2 missed our pass mark (0.2 eV and 25%, with differences under 50% off and 85% right in sign). Trends between faces are barely tested. No measured case had a halogen, a precursor or a large ligand, or was on Mo or a compound. In all 26 whole reactions that were checked against tabulated enthalpies (of metal halides, carbonyls and RuO₄), all four methods put the way from the gaseous precursor to the film too far uphill, by a mean 1.6 to 1.9 eV a molecule (47% to 57% of the mean size). Their spread doesn't show this error, and how it's shared among the steps is unknown."], "members": [{"member": "TaSi₂(10-12)", "note": "TaH2(Cp)* moves an atom of the slab by 1.53 Å, so it doesn't simply lie on the face as that was cut. TaH2* moves an atom of the slab by 1.26 Å, so it doesn't simply lie on the face as that was cut.", "rev-vdW-DF2": 1.97, "r²SCAN+rVV10": 2.05, "optB88-vdW": 1.95, "RPBE": 2.09}, {"member": "ε-TaN(10-11)", "rev-vdW-DF2": 1.04, "r²SCAN+rVV10": 0.99, "optB88-vdW": 1.08, "RPBE": 1.74}], "agreement": {"margin": 0.05, "all methods but RPBE": {"on_each_member's_sign": {"agree": 2, "disagree": 0}, "on_each_pair's_order": {"agree": 1, "disagree": 0}}, "all methods": {"on_each_member's_sign": {"agree": 2, "disagree": 0}, "on_each_pair's_order": {"agree": 1, "disagree": 0}}, "r²SCAN+rVV10 against rev-vdW-DF2": {"on_each_member's_sign": {"agree": 2, "disagree": 0}, "on_each_pair's_order": {"agree": 1, "disagree": 0}, "mean_difference": 0.015, "mean_absolute_difference_as_percent_of_the_mean_size": 4.3, "mean_absolute_difference_in_changes_between_members_as_percent_of_their_mean_size": 14.0}, "optB88-vdW against rev-vdW-DF2": {"on_each_member's_sign": {"agree": 2, "disagree": 0}, "on_each_pair's_order": {"agree": 1, "disagree": 0}, "mean_difference": 0.01, "mean_absolute_difference_as_percent_of_the_mean_size": 2.0, "mean_absolute_difference_in_changes_between_members_as_percent_of_their_mean_size": 6.5}, "RPBE against rev-vdW-DF2": {"on_each_member's_sign": {"agree": 2, "disagree": 0}, "on_each_pair's_order": {"agree": 1, "disagree": 0}, "mean_difference": 0.41, "mean_absolute_difference_as_percent_of_the_mean_size": 27.2, "mean_absolute_difference_in_changes_between_members_as_percent_of_their_mean_size": 62.4}}}, {"quantity": "the barrier, as the rise from the reactants to the highest of them, the top and the products, in eV", "methods_and_checks": ["Plane-wave PAW DFT. rev-vdW-DF2 made the structures and vibrations, from starts that learned potentials proposed, and r²SCAN+rVV10, optB88-vdW and RPBE are single points on those structures. optB88-vdW is close kin to rev-vdW-DF2, so their agreement shows little, and RPBE has no dispersion, so it binds large fragments too weakly. A star marks what is adsorbed. Each fragment is alone in its cell on a clean face, where a film that grows is crowded and rough. Energies are electronic, with no zero-point energy unless they say so. Against 15 barriers of small molecules on Ru, Rh, Ir and NiAl, derived from measurements (three are those of functionals that match molecular beams, one of them RPBE), the mean absolute error was 0.41 eV (46% of the mean size) in rev-vdW-DF2, 0.50 (55%) in r²SCAN+rVV10, 0.35 (39%) in optB88-vdW and 0.16 (18%) in RPBE. On average rev-vdW-DF2 put the 7 from the gas 0.56 eV (77%) too low, the 5 splittings on the surface 0.29 eV (31%) too low and the 3 recombinations 0.28 eV (22%) too high. In rev-vdW-DF2, 29 differences between them of over 0.2 eV (0.87 on average) were 58% off, and 86% had the right sign. So rev-vdW-DF2 missed our pass mark (0.2 eV and 25%, with differences under 50% off and 85% right in sign). RPBE met it. Trends between faces are barely tested. No measured case had a halogen, a precursor or a large ligand, or was on Mo or a silicide. In all 26 whole reactions that were checked against tabulated enthalpies (of metal halides, carbonyls and RuO₄), all four methods put the way from the gaseous precursor to the film too far uphill, by a mean 1.6 to 1.9 eV a molecule (47% to 57% of the mean size). Their spread doesn't show this error, and how it's shared among the steps is unknown."], "members": [{"member": "TaSi₂(10-12)", "note": "On the lowest proposed path DFT couldn't converge this step's saddle, so the barrier is only an estimate, which may be too high or too low. TaH2(Cp)* moves an atom of the slab by 1.53 Å, so it doesn't simply lie on the face as that was cut. TaH2* moves an atom of the slab by 1.26 Å, so it doesn't simply lie on the face as that was cut. The top moves an atom of the slab by 1.33 Å, so it doesn't simply lie on the face as that was cut. ", "rev-vdW-DF2": 2.66, "r²SCAN+rVV10": 2.86, "optB88-vdW": 2.6, "RPBE": 2.66}, {"member": "ε-TaN(10-11)", "rev-vdW-DF2": 1.67, "r²SCAN+rVV10": 1.73, "optB88-vdW": 1.6, "RPBE": 1.96}], "agreement": {"margin": 0.05, "all methods but RPBE": {"on_each_member's_sign": {"agree": 2, "disagree": 0}, "on_each_pair's_order": {"agree": 1, "disagree": 0}}, "all methods": {"on_each_member's_sign": {"agree": 2, "disagree": 0}, "on_each_pair's_order": {"agree": 1, "disagree": 0}}, "r²SCAN+rVV10 against rev-vdW-DF2": {"on_each_member's_sign": {"agree": 2, "disagree": 0}, "on_each_pair's_order": {"agree": 1, "disagree": 0}, "mean_difference": 0.13, "mean_absolute_difference_as_percent_of_the_mean_size": 6.0, "mean_absolute_difference_in_changes_between_members_as_percent_of_their_mean_size": 14.1}, "optB88-vdW against rev-vdW-DF2": {"on_each_member's_sign": {"agree": 2, "disagree": 0}, "on_each_pair's_order": {"agree": 1, "disagree": 0}, "mean_difference": -0.065, "mean_absolute_difference_as_percent_of_the_mean_size": 3.0, "mean_absolute_difference_in_changes_between_members_as_percent_of_their_mean_size": 1.0}, "RPBE against rev-vdW-DF2": {"on_each_member's_sign": {"agree": 2, "disagree": 0}, "on_each_pair's_order": {"agree": 1, "disagree": 0}, "mean_difference": 0.145, "mean_absolute_difference_as_percent_of_the_mean_size": 6.7, "mean_absolute_difference_in_changes_between_members_as_percent_of_their_mean_size": 29.3}}}]}